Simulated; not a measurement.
{"formula": "Pd2PtSn", "space_group": "F-43m", "property": "relaxed structure and formation energy", "method": {"name": "r²SCAN", "program": "our DFT code", "known_error": "On alloys and other crystals with few anions or none in our tests, it missed measured formation enthalpies by 0.05 eV per atom and volumes by 1.5% on average. Its competing phases and elements may have used any of our builds. Put on one zero, their energies agreed within 0.13 meV per atom in nine of ten, but about one magnetic run in fifty ended in another state."}, "notes": ["A learned potential took the relaxation's first steps, and DFT finished it. No distortion of lower symmetry was looked for, except any that an order of spins or orbitals brings, so the crystal may be unstable against one.", "The values with spin–orbit coupling rest on a further run, with no atom moved. All the others leave it out. In our tests on six compounds, our DFT code and VASP differed by 0.01 eV per atom on average in the coupling's effect on the formation energy.", "The hull is built from a list of measured and predicted phases of these elements, in the same method. Most of those were relaxed by a learned potential and then loosely by DFT, which in a few left the potential's cell as it was.", "In our tests the cohesive energies of 22 transition metals missed by 0.4 eV per atom on average, and a compound carries its elements' errors in proportion.", "The states at the Fermi level are averaged over about 0.1 eV.", "A label such as Pd1 counts that element's sites, in the structure's order.", "The formation energy is relative to fcc Pd (ferromagnetic in r²SCAN, unlike the real metal; the moments lower that metal by about 10 meV per Pd atom), fcc Pt and grey Sn.", "r²SCAN puts grey tin, the reference for Sn, about 0.1 eV per atom too far below white tin, the metal (against the real difference in Mehl et al., arXiv:2010.07168). So a metal's formation energy can be about 0.1 eV too high for each Sn atom, as our fit to measured intermetallics also finds, with a wide scatter. That changes its energy above the hull only where elemental Sn is a competing phase."], "values": {"formation_energy_eV_per_atom": -0.417, "energy_above_hull_meV_per_atom": 63, "cohesive_energy_eV_per_atom": 4.7, "band_gap_eV": 0.0, "states_at_fermi_level_per_eV_per_atom": 0.41, "unenhanced_sommerfeld_coefficient_mJ_per_K2_per_mol_of_atoms": 0.96, "density_g_per_cm3": 13.49, "volume_Å3_per_atom": 16.21, "magnetic_order": "none", "formation_energy_with_spin_orbit_eV_per_atom": -0.396, "band_gap_with_spin_orbit_eV": 0.0, "states_at_fermi_level_with_spin_orbit_per_eV_per_atom": 0.42, "dimensions_of_bonding": 3, "is_polar": false, "nearest_neighbours_Å": {"Pd–Pd": 2.76, "Pd–Pt": 2.76, "Pd–Sn": 2.76}, "neighbours": {"Pd1": "4 Pd at 2.76 Å, 4 Sn at 2.76 Å and 6 Pt at 3.19 Å", "Pd2": "4 Pt at 2.76 Å, 4 Pd at 2.76 Å and 6 Sn at 3.19 Å", "Pt": "10 Pd (4 at 2.76 and 6 at 3.19 Å) and 4 Sn at 2.76 Å", "Sn": "10 Pd (4 at 2.76 and 6 at 3.19 Å) and 4 Pt at 2.76 Å"}, "lowest_mixture_of_other_formulas": [{"formula": "Pd5PtSn2", "space_group": "Pbam", "share_of_atoms": 0.5, "formation_energy_eV_per_atom": -0.492, "structure_is_from": "Alexandria"}, {"formula": "Pd3Pt3Sn2", "space_group": "Pmmm", "share_of_atoms": 0.5, "formation_energy_eV_per_atom": -0.464, "structure_is_from": "the Materials Project"}], "energy_above_that_mixture_meV_per_atom": 60}, "structure": {"cell": {"a": 6.377}, "sites": [["Pd", "4a", 0, 0, 0], ["Pd", "4c", 0.25, 0.25, 0.25], ["Pt", "4b", 0.5, 0.5, 0.5], ["Sn", "4d", 0.75, 0.75, 0.75]], "relaxed_in": "r²SCAN", "before_relaxation": {"source": "a calculated one from the Alexandria database", "space_group": "F-43m", "cell": {"a": 6.438}, "sites": [["Pd", "4a", 0, 0, 0], ["Pd", "4c", 0.25, 0.25, 0.25], ["Pt", "4b", 0.5, 0.5, 0.5], ["Sn", "4d", 0.75, 0.75, 0.75]]}}, "notes_on_the_results": {"notes": ["The crystal lies 63 meV per atom above another structure of this formula, one from Alexandria in space group P4/mmm. That structure has a formation energy of −0.481 eV per atom and 16.1 Å³ per atom, and is listed with 4 atoms in its primitive cell. On its own mesh of k-points, that structure's gap is zero in r²SCAN.", "No lower state came from starting with parallel or opposed spins."]}, "run_times": {"relaxation_and_ground_state": ["The learned potential PET-MAD, first guess at the structure, which DFT may not use (4 atoms): 12 s on 4 vCPUs (AMD EPYC).", "Our DFT code, r²SCAN single point, 7 runs: from 5 s (4 atoms, 8×8×8 k-mesh, light settings) to 19 s (8 atoms, 256 k-points, spin-polarised, light settings) on 4 vCPUs (Intel Xeon), summing to 65 s.", "Our DFT code, r²SCAN relaxation, 2 runs (4 atoms): 8 s (8×8×8 k-mesh, 5 steps) and 40 s (15×15×15 k-mesh, 4 steps) on 4 vCPUs (Intel Xeon).", "Our DFT code, r²SCAN single point with band energies (4 atoms, 9×9×9 k-mesh, bands at 132 k-points): 11 s on 4 vCPUs (Intel Xeon).", "Our DFT code, r²SCAN single point with density of states (4 atoms, 13×13×13 k-mesh): 18 s on 4 vCPUs (Intel Xeon).", "Our DFT code, r²SCAN+SOC single point with density of states (4 atoms, 13×13×13 k-mesh): 21 s on 16 vCPUs (Intel Xeon).", "Together these used 16 vCPU-minutes."]}}